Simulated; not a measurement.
{"formula": "BaIr4Se8", "space_group": "C2/m", "property": "electric field gradients and quadrupole couplings", "method": {"name": "r²SCAN", "program": "dft", "known_error": "These runs use's own PAW data, which differ from the ground state's."}, "notes": ["The gradients are for atoms at rest. Vzz is the tensor's principal value of largest size. A coupling is the size of eQVzz/h, for the isotope's tabulated quadrupole moment Q (Stone, IAEA, INDC(NDS)-0833, 2021). A site's number counts its element's sites in the structure's order.", "Spin–orbit coupling is left out, which can move the gradients at and beside Ir. In our tests it moved some heavy elements' by next to nothing, and Bi's in Bi₂Se₃ by over half."], "values": {"sites": {"Ba": {"Vzz_1e21_V_per_m2": -17.6, "asymmetry": 0.73, "isotope": "137Ba", "quadrupole_coupling_size_MHz": 101, "highest_NQR_line_MHz": 54.6}, "Ir1": {"Vzz_1e21_V_per_m2": 5.32, "asymmetry": 0.59, "Vzz_axis": "at 86° to its shortest bond (to Se)", "isotope": "191Ir", "quadrupole_coupling_size_MHz": 105, "highest_NQR_line_MHz": 55.4}, "Ir2": {"Vzz_1e21_V_per_m2": 8.49, "asymmetry": 0.8, "Vzz_axis": "at 87° to its shortest bond (to Se)", "isotope": "191Ir", "quadrupole_coupling_size_MHz": 167, "highest_NQR_line_MHz": 92.2}, "Se1": {"Vzz_1e21_V_per_m2": -23.8, "asymmetry": 0.28}, "Se2": {"Vzz_1e21_V_per_m2": -8.6, "asymmetry": 0.35}, "Se3": {"Vzz_1e21_V_per_m2": -9.51, "asymmetry": 0.12}, "Se4": {"Vzz_1e21_V_per_m2": 19.6, "asymmetry": 0.02}}}, "structure": {"cell": {"a": 16.099, "b": 3.817, "c": 11.593, "beta": 128.46}, "sites": [["Ba", "2a", 0, 0, 0], ["Ir", "4i", 0.1333, 0, 0.4651], ["Ir", "4i", 0.3343, 0, 0.1792], ["Se", "4i", 0.0477, 0, 0.7639], ["Se", "4i", 0.2966, 0, 0.932], ["Se", "4i", 0.3341, 0, 0.6503], ["Se", "4i", 0.3936, 0, 0.4283]], "relaxed_in": "r²SCAN", "starting_structure": "a calculated one from the Alexandria database"}, "ground_state": {"method": "r²SCAN", "program": "dft", "energy_above_hull_meV_per_atom": 0, "magnetic_order": "none"}, "notes_on_the_results": {"notes": ["By Löwdin's projections in the DFT code, Ir1's d orbitals hold 7.91 electrons, and dxy + dx²−y² − (dxz + dyz)/2 − dz² is −0.06, with z along the axis of Vzz; Ir2's d orbitals hold 7.94 electrons, and dxy + dx²−y² − (dxz + dyz)/2 − dz² is −0.03, with z along the axis of Vzz. These counts move charge from anions to cations, so they compare only between sites with like neighbours, and to about 0.03 electron. A positive imbalance makes Vzz more positive, but uneven p orbitals, which aren't counted, often outweigh it.", "The gradient at Ir1 and Ir2 is less sure than the known error says.", "The remaining notes are on the crystal's structure and ground state.", "At its size, the gap in r²SCAN is typically 20 to 40% too narrow, by our tests, and can be under half the real one."]}, "run_times": {"this_property": ["r²SCAN single point with electric field gradients (13 atoms, 144 k-points): 33 s on 4 vCPUs (Intel Xeon).", "r²SCAN single point (13 atoms, 144 k-points): 37 s on 4 vCPUs (AMD EPYC).", "Together these used 4.7 vCPU-minutes."]}}